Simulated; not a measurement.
{"formula": "LiLa4AuO8", "space_group": "Cmmm", "property": "Mössbauer parameters", "of": {"nucleus": "197Au"}, "method": {"name": "r²SCAN", "program": "dft", "known_error": "Those of linear gold(I) were 11 to 38% too small, and those of square-planar gold(III) up to 1.9 mm/s off, most of all where the measured one is near zero."}, "notes": ["Spin–orbit coupling is left out, which can move the gradients at and beside Au. In our tests it moved some heavy elements' by next to nothing, and Bi's in Bi₂Se₃ by over half.", "The remaining notes are on the crystal's structure and ground state.", "In our tests on compounds of Rh, Ir, Pd, Pt or Au with oxygen or a halogen, the gap in r²SCAN was typically 30 to 50% narrower than HSE06's, which may itself be too wide."], "values": {"sites": {"Au": {"isomer_shift_mm_per_s": null, "quadrupole_splitting_mm_per_s": 2.51, "Vzz_1e21_V_per_m2": 23.7, "asymmetry": 0.0, "Vzz_axis": "along b"}}}, "structure": {"cell": {"a": 5.753, "b": 12.485, "c": 5.753}, "sites": [["Li", "2a", 0, 0, 0], ["La", "4i", 0, 0.351, 0], ["La", "4j", 0, 0.1496, 0.5], ["Au", "2c", 0.5, 0, 0.5], ["O", "8m", 0.25, 0.25, 0.2493], ["O", "8o", 0.2525, 0, 0.2526]], "relaxed_in": "r²SCAN", "starting_structure": "a measured one from the Crystallography Open Database"}, "ground_state": {"method": "r²SCAN", "program": "dft", "energy_above_hull_meV_per_atom": 0, "magnetic_order": "none"}, "notes_on_the_results": {"notes": ["The parameters are for atoms at rest. Velocities are for the γ ray of 77.3 keV. The splitting has the sign of eQVzz, for the ground level's tabulated quadrupole moment Q of +547 mb (Stone, IAEA, INDC(NDS)-0833, 2021).", "At Au the isomer shift comes out as +2.15 mm/s.", "By Löwdin's projections in the DFT code, Au's d orbitals hold 9.01 electrons, and dxy + dx²−y² − (dxz + dyz)/2 − dz² is −0.61, with z along the axis of Vzz. These counts move charge from anions to cations, so they compare only between sites with like neighbours, and to about 0.03 electron. A positive imbalance makes Vzz more positive, but uneven p orbitals, which aren't counted, often outweigh it.", "The isomer shift is against a source in Pt, from the density at the nucleus by a straight line that is fitted to the measured shifts of 12 sites. It misses those by nearly a fifth of their range, so the shift isn't given as a value."]}, "run_times": {"this_property": ["r²SCAN single point with electric field gradients (14 atoms, 200 k-points): 37 s on 4 vCPUs (Intel Xeon).", "r²SCAN single point (14 atoms, 200 k-points): 17 s on 4 vCPUs (AMD EPYC).", "Together these used 3.6 vCPU-minutes."]}}